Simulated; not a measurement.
{"compound": "Dy(iPr-guan)3", "formula": "C27H60DyN9", "g_per_mol": 673.3, "ligands_with_charges_guessed_from_their_bond_lengths": {"iPr-guan": "CC(C)N=C(N(C)C)[N-]C(C)C, bound by 2 N"}, "crystal": "The start is a measured structure (at 113 K, Andrian P. Milanov et al., 2008, doi:10.1021/ic801432b; COD 4306612). As it's used here, it's in P-1 and is made of molecules, with 2 C27H60DyN9 in a primitive cell.", "method": "Plane-wave PAW DFT in VASP 6.6.1, at 520 eV, without spin–orbit coupling. rev-vdW-DF2 relaxed the crystal, with its cell and in its starting symmetry unless a mode at Γ proved clearly unstable, and the free molecule. r²SCAN-D4, r²SCAN+rVV10 and, in all but the dearest crystals, PBE0-D4 are single points on those structures. The compound is taken to stay this crystal and to evaporate whole: melting, other crystal forms, the loss of a ligand and decomposition weren't calculated, so a value doesn't show that it can be sublimed. Each molecule is in a cube that keeps it over 9 Å from its images, with a dipole correction. The crystal's k-mesh is 2×2×1 for its energies, in a primitive cell of 10.5×11.2×16.0 Å, and repeats over at least 10.5 Å for its relaxation. PBE0's exact exchange is cut off at 7 Å in both phases. No larger or smaller molecule was tried in the vapour. Every method shares rev-vdW-DF2's harmonic vibrations. The crystal has no thermal expansion or disorder, which overstates the entropy of sublimation and the pressure. The gas is ideal, with one conformer and any mirror image. Above its melting point the real pressure is the liquid's, which is lower. The vibrations come from finite differences, of 0.015 Å in the gas and 0.015 Å in the crystal, in a cell of 194 atoms at one k-point, with Phonopy and no dipole–dipole correction. Imaginary modes count as real, and none as under 8 cm⁻¹. By our own approximation, each group that can turn has a weak further spring, so that its entropy tends to a free rotor's and doesn't grow without limit.", "known_errors": ["In a check against measurements, rev-vdW-DF2 met our marks for enthalpies and temperatures, but missed our mark for changes between like compounds. They're mostly halides, carbonyls, cyclopentadienyls and β-diketonates, with no amide or alkoxide. Some vibrations, single points and gases' shapes were redone after its first scores.", "On 69 measured crystals the enthalpy's mean error was 13% in rev-vdW-DF2, 13% in r²SCAN-D4, 19% in r²SCAN+rVV10 and 11% in PBE0-D4, with biases of +8%, +3%, +17% and +3%. Part of that is the measurements', as two of one compound differ by 13% on average, in the 39 that have several. In rev-vdW-DF2 the change between 92 like pairs was off by 14 kJ/mol (81% of its mean size), with the right sign in 40 of the 53 changes of 10 kJ/mol or more.", "On 29, the kelvins at which a measured pressure is reached were off by 8%, 12%, 8% and 12%, in that order of methods, and the pressures by a mean 1.0, 1.6, 1.0 and 1.7 powers of ten. For the 16 metal-organics, hypothetical packings included, log10 of the calculated pressure over the measured one averaged +1.2, +1.9, +0.1 and +2.4, and 9 M(acac)3's entropies of sublimation were 12 to 20% too high, which r²SCAN+rVV10's high enthalpies offset.", "Hypothetical packings were off by 24% in 25 enthalpies and 15% in 6 temperatures, in rev-vdW-DF2. The worst temperature, ZrBr4's, was off by -44%.", "A second DFT program, our DFT code, repeated 44 early crystals' static energies on the same structures. It differed by a mean 1.5% in r²SCAN+rVV10, but was always lower in rev-vdW-DF2: by 4 to 7% for compounds with carbon, and by up to 18% for halides.", "In small crystals, 680 eV (six tested) or finer grids (five) moved the static energies by 0.6% at most. Another 3 Å on the least vacuum and the mesh's least repeat (eleven) moved them by up to 0.3%, or 2% in SbI3. A larger cell for the vibrations moved six crystals' entropies by up to 1.6%, and their lowest optical modes by up to 7%, but in 39 whose first cell had forces of over 0.04 eV/Å it moved the entropy by up to 6%, and in 17 of those a low mode by 10 to 58%. ", "For a random 30 early molecules of over 35 atoms, a longer search of the gas's shapes, from another seed, gained at most 0.6 kJ/mol (0.3% of the static energy). "], "spin": {"net_unpaired_electrons": "0", "about": "No other spin of the crystal's own molecule was calculated. The 4f shell of Dy is held in the core, and isn't counted."}, "sublimation": [{"change": "Dy(iPr-guan)3, crystal → Dy(iPr-guan)3, gas", "static_energy_kJ_per_mol": {"rev-vdW-DF2": 151.0, "r²SCAN-D4": 132.3, "r²SCAN+rVV10": 159.4, "PBE0-D4": 119.8, "range": "39.6 kJ/mol, 28% of their mean size"}, "enthalpy_at_298_K_kJ_per_mol": {"rev-vdW-DF2": 147.7, "r²SCAN-D4": 129.0, "r²SCAN+rVV10": 156.1, "PBE0-D4": 116.5, "range": "39.6 kJ/mol, 29% of their mean size"}, "entropy_at_298_K_and_1_bar_J_per_mol_K": 260, "zero_point_change_kJ_per_mol": -4.1}], "vapour_pressure_over_the_crystal": {"°C": [25, 150, 200, 250], "log10_Pa": {"r²SCAN-D4": [-4.0, 2.6, 4.3, 5.6], "r²SCAN+rVV10": [-8.8, -0.7, 1.3, 2.9], "PBE0-D4": [-1.8, 4.2, 5.7, 6.9]}, "K_at_which_it_is_133_Pa_(1_Torr)": {"rev-vdW-DF2": 471, "r²SCAN-D4": 410, "r²SCAN+rVV10": 498, "PBE0-D4": 370, "range": "128 K, 29% of their mean size"}}, "parts_of_the_first_static_energy_kJ_per_mol": {"parting_the_rigid_molecules_in_rev-vdW-DF2": 160.7, "their_relaxing_in_the_gas_in_rev-vdW-DF2": -9.7, "the_D4_term_of_r²SCAN-D4": 100.4, "the_D4_term_of_PBE0-D4": 154.1}, "in_rev-vdW-DF2": {"mean_bonds_Å": {"measured": {"Dy–N": 2.378}, "relaxed_crystal": {"Dy–N": 2.383}, "gas": {"Dy–N": 2.381}}, "crystal": {"density_g_per_cm3": 1.325, "short_contacts_between_molecules_Å": {"H···H": 2.18, "C···H": 2.77, "C···C": 3.5}, "lowest_optical_modes_at_Γ_cm-1": "26 27 29 33 37 37 39 40 44 45 47 49", "space_group": "P-1", "hall_symbol": "-P 1", "cell_Å_and_degrees": [10.506, 11.21, 15.955, 90.949, 95.711, 115.269], "fractional_sites": "Dy 0.1914 0.3807 0.2415; N 0.4609 0.7838 0.2271; N 0.2869 0.1598 0.4277; N 0.8082 0.1844 0.0824; N 0.2456 0.6095 0.2606; N 0.4024 0.5527 0.2013; N 0.2214 0.3322 0.3845; N 0.2680 0.2156 0.2833; N 0.0631 0.2863 0.1080; N 0.9389 0.2833 0.2172; C 0.4980 0.8722 0.3020; C 0.5408 0.8373 0.1570; C 0.4032 0.1230 0.4282; C 0.1962 0.1084 0.4936; C 0.7920 0.0887 0.0154; C 0.6902 0.2189 0.0831; C 0.1380 0.7130 0.3517; C 0.0346 0.6339 0.2018; C 0.6167 0.5742 0.2926; C 0.5555 0.4659 0.1453; C 0.1257 0.3949 0.5041; C 0.3644 0.5447 0.4646; C 0.0974 0.0130 0.1990; C 0.3593 0.1004 0.1911; C 0.1667 0.4683 0.0155; C 0.1694 0.2483 0.9857; C 0.7826 0.3144 0.3111; C 0.8619 0.1343 0.3319; C 0.1721 0.6946 0.2627; C 0.5500 0.5738 0.2025; C 0.2578 0.4002 0.4684; C 0.2456 0.0855 0.2484; C 0.0867 0.3183 0.0207; C 0.8210 0.2144 0.2663; C 0.3707 0.6493 0.2295; C 0.2594 0.2356 0.3657; C 0.9353 0.2514 0.1352; H 0.4351 0.8196 0.3518; H 0.4793 0.9606 0.2897; H 0.6114 0.9063 0.3254; H 0.5034 0.7626 0.1037; H 0.6567 0.8712 0.1733; H 0.5240 0.9238 0.1361; H 0.4664 0.1687 0.3768; H 0.3663 0.0144 0.4207; H 0.4733 0.1588 0.4887; H 0.1046 0.1315 0.4831; H 0.2517 0.1489 0.5576; H 0.1567 0.9994 0.4922; H 0.8834 0.0649 0.0212; H 0.6952 0.9964 0.0197; H 0.7814 0.1243 0.9518; H 0.7146 0.2977 0.1321; H 0.5916 0.1331 0.0947; H 0.6697 0.2554 0.0214; H 0.2341 0.7591 0.3975; H 0.0703 0.6164 0.3744; H 0.0804 0.7754 0.3520; H 0.0586 0.6302 0.1364; H 0.9727 0.6922 0.2049; H 0.9688 0.5319 0.2173; H 0.6130 0.6525 0.3337; H 0.7286 0.5919 0.2934; H 0.5585 0.4782 0.3195; H 0.5127 0.4686 0.0797; H 0.4924 0.3680 0.1679; H 0.6655 0.4790 0.1453; H 0.0477 0.2927 0.5106; H 0.0733 0.4419 0.4621; H 0.1546 0.4483 0.5668; H 0.4611 0.5509 0.4401; H 0.3943 0.5964 0.5280; H 0.3176 0.5958 0.4221; H 0.0814 0.0745 0.1495; H 0.0146 0.9918 0.2413; H 0.0836 0.9183 0.1689; H 0.4667 0.1562 0.2246; H 0.3486 0.1541 0.1355; H 0.3487 0.0028 0.1683; H 0.1078 0.5191 0.0409; H 0.2722 0.5062 0.0526; H 0.1801 0.4935 0.9495; H 0.1108 0.1401 0.9859; H 0.1903 0.2736 0.9203; H 0.2723 0.2786 0.0248; H 0.7480 0.3711 0.2661; H 0.8761 0.3853 0.3524; H 0.6973 0.2650 0.3510; H 0.8717 0.0503 0.3013; H 0.7817 0.0955 0.3763; H 0.9646 0.1979 0.3682; H 0.2392 0.7929 0.2412; H 0.6159 0.6698 0.1779; H 0.3084 0.3532 0.5120; H 0.2522 0.0225 0.2997; H 0.9843 0.2860 0.9805; H 0.7267 0.1445 0.2247"}, "gas": {"Dy(iPr-guan)3": {"search": "The learned potential OrbMol-v2 relaxed 40 shaken starts, with any groups turned, and no other isomer tried. DFT relaxed the shape that it has in the crystal's start, and the potential's lowest. They ended within 0.3 kJ/mol.", "ligand_atoms_at_bonding_distance": "Dy has 6 N", "dipole_D": 0.03, "symmetry_within_0.3_Å": {"symmetry_number": 6, "is_chiral": true}, "lowest_modes_cm-1": "31 31 37 44 44 46 47 49 49 57 57 57", "structure_Å": "Dy 0.000 0.000 0.000; N -0.130 -3.181 2.748; N -2.799 0.187 -3.133; N 2.929 2.993 0.385; N -0.474 -0.877 2.162; N 0.345 -2.286 0.571; N -2.204 0.386 -0.815; N -0.580 -0.200 -2.301; N 2.250 0.758 -0.174; N 0.662 2.218 0.557; C -1.267 -3.396 3.615; C 0.960 -4.122 2.879; C -2.867 -0.830 -4.159; C -3.748 1.273 -3.246; C 3.931 3.217 -0.633; C 2.990 3.858 1.544; C -1.717 0.348 3.887; C 0.796 0.501 3.755; C -0.923 -3.603 -1.076; C 1.573 -3.872 -0.842; C -3.993 1.398 0.524; C -3.681 -1.103 0.470; C 0.952 1.286 -3.525; C 0.892 -1.190 -3.995; C 3.604 -0.796 1.170; C 4.030 -0.502 -1.297; C -0.785 3.819 1.724; C -0.748 3.715 -0.795; C -0.427 -0.402 3.545; C 0.265 -3.582 -0.103; C -3.572 0.201 -0.332; C 0.066 0.034 -3.593; C 3.588 0.191 -0.006; C 0.080 3.559 0.489; C -0.087 -2.121 1.833; C -1.867 0.125 -2.090; C 1.953 1.996 0.257; H -2.048 -2.658 3.391; H -1.004 -3.318 4.688; H -1.687 -4.407 3.446; H 1.783 -3.830 2.215; H 0.658 -5.159 2.635; H 1.339 -4.120 3.920; H -2.141 -1.624 -3.942; H -2.660 -0.428 -5.171; H -3.878 -1.282 -4.178; H -3.568 2.006 -2.450; H -4.798 0.927 -3.180; H -3.625 1.784 -4.221; H 3.754 2.544 -1.481; H 3.871 4.260 -1.001; H 4.961 3.053 -0.259; H 2.220 3.562 2.267; H 2.844 4.925 1.286; H 3.979 3.764 2.034; H -2.601 -0.296 3.755; H -1.832 1.221 3.225; H -1.701 0.709 4.927; H 1.725 -0.069 3.598; H 0.813 0.912 4.779; H 0.779 1.338 3.037; H -1.870 -3.486 -0.527; H -0.962 -4.554 -1.632; H -0.838 -2.773 -1.797; H 2.431 -3.875 -0.151; H 1.756 -3.097 -1.604; H 1.532 -4.848 -1.352; H -3.934 2.339 -0.047; H -3.328 1.490 1.397; H -5.025 1.278 0.892; H -3.467 -1.969 -0.175; H -4.694 -1.227 0.888; H -2.953 -1.102 1.298; H 1.690 1.186 -2.712; H 0.339 2.178 -3.327; H 1.489 1.441 -4.476; H 0.264 -2.093 -4.062; H 1.677 -1.380 -3.245; H 1.382 -1.034 -4.969; H 3.375 -0.273 2.112; H 2.844 -1.580 1.019; H 4.592 -1.274 1.272; H 4.038 0.199 -2.146; H 5.039 -0.932 -1.191; H 3.335 -1.321 -1.543; H -0.198 3.726 2.651; H -1.607 3.087 1.770; H -1.228 4.827 1.692; H -0.102 3.618 -1.681; H -1.239 4.702 -0.831; H -1.522 2.931 -0.845; H -0.324 -1.253 4.242; H 0.093 -4.389 0.632; H -4.273 0.117 -1.182; H -0.691 0.216 -4.376; H 4.318 0.986 0.230; H 0.877 4.324 0.454"}}}, "run_times": ["r²SCAN single point on a molecule, to choose its spin, in VASP (97 atoms): 144 s on 32 vCPUs (AMD EPYC).", "rev-vdW-DF2 relaxation of a crystal and its cell in VASP (194 atoms): 1,415 s on 16 vCPUs (AMD EPYC).", "rev-vdW-DF2 force constants of a crystal by finite differences in VASP, 8 runs (194 atoms): 3,919 to 5,927 s each on 16 vCPUs (AMD EPYC, Intel Xeon).", "phonons and free energies from the force constants, in Phonopy (194 atoms): 8 s on 4 vCPUs (Intel Xeon).", "single points on a crystal, up to r²SCAN+rVV10, in VASP (194 atoms): 936 s on 16 vCPUs (AMD EPYC).", "single points on a crystal, up to PBE0, in VASP (194 atoms): 9,096 s on 16 vCPUs (AMD EPYC).", "rev-vdW-DF2 single point on a molecule in its crystal's shape, in VASP (97 atoms): 215 s on 32 vCPUs (Intel Xeon).", "a search of a molecule's shapes, with the learned potential OrbMol-v2 (97 atoms): 662 s on 8 vCPUs (AMD EPYC).", "rev-vdW-DF2 relaxation of a molecule in VASP, 2 runs (97 atoms): 1,783 to 2,000 s each on 32 vCPUs (AMD EPYC, Intel Xeon).", "rev-vdW-DF2 force constants of a molecule by finite differences in VASP, 6 runs (97 atoms): 1,228 to 1,964 s each on 32 vCPUs (AMD EPYC, Intel Xeon).", "single points on a molecule, up to r²SCAN+rVV10, in VASP (97 atoms): 572 s on 32 vCPUs (AMD EPYC).", "single points on a molecule, up to PBE0, in VASP (97 atoms): 1,861 s on 32 vCPUs (AMD EPYC)."]}